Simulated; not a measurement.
{"formula": "Cu3Ge", "space_group": "Pmmn", "property": "Raman spectrum", "method": {"name": "harmonic modes at Γ, from force constants by perturbation theory in r²SCAN", "program": "The DFT code, with our own scripts for the modes and their symmetries", "known_error": "In our tests on 8 metals, half of 23 measured Raman lines were met within 2.1%, but three were 13 to 15% off."}, "notes": ["The lines' areas aren't calculated.", "The k-points can move a metal's low modes far: in our tests a denser mesh raised one by half in one metal, and made a large imaginary one real in another."], "caution": "Some of these results are doubtful; see the notes after them.", "structure": {"origin_choice": 2, "cell": {"a": 4.166, "b": 5.251, "c": 4.522}, "sites": [["Cu", "2a", 0.25, 0.25, 0.1644], ["Cu", "4e", 0.25, 0.0013, 0.6639], ["Ge", "2b", 0.25, 0.75, 0.1757]], "relaxed_in": "r²SCAN", "starting_structure": "a calculated one from the Materials Project"}, "values": {"lines_allowed_by_symmetry": 12, "strongest_line_cm-1": null, "strongest_line_percent_of_area": null, "strongest_line_efficiency_1e-9_per_cm_per_sr": null, "total_efficiency_1e-9_per_cm_per_sr": null, "lines": [{"frequency_cm-1": 103, "symmetry": "B3g", "kinetic_energy_and_motion": "Cu 98%"}, {"frequency_cm-1": 118, "symmetry": "Ag", "kinetic_energy_and_motion": "Cu 96%"}, {"frequency_cm-1": 125, "symmetry": "Ag", "kinetic_energy_and_motion": "Ge 70%, Cu 30%"}, {"frequency_cm-1": 132, "symmetry": "B2g", "kinetic_energy_and_motion": "Ge 71%, Cu 29%"}, {"frequency_cm-1": 150, "symmetry": "B3g", "kinetic_energy_and_motion": "Cu 93%"}, {"frequency_cm-1": 173, "symmetry": "Ag", "kinetic_energy_and_motion": "Cu 96%"}, {"frequency_cm-1": 186, "symmetry": "B1g", "kinetic_energy_and_motion": "Cu 100%"}, {"frequency_cm-1": 199, "symmetry": "B3g", "kinetic_energy_and_motion": "Ge 64%, Cu 36%; stretches Cu–Ge"}, {"frequency_cm-1": 213, "symmetry": "Ag", "kinetic_energy_and_motion": "Cu 78%, Ge 22%; stretches Cu–Ge"}, {"frequency_cm-1": 243, "symmetry": "B2g", "kinetic_energy_and_motion": "Cu 71%, Ge 29%; stretches Cu–Ge"}], "other_lines_cm-1": [118, 121], "optical_modes_by_where_symmetry_allows_them": {"Raman": "4Ag + B1g + 3B2g + 4B3g", "infrared": "3B1u + 3B2u + 2B3u", "neither Raman nor infrared": "Au"}}, "ground_state": {"method": "r²SCAN", "program": "dft", "energy_above_hull_meV_per_atom": 15, "magnetic_order": "none"}, "notes_on_the_results": {"notes": ["Of the 12 lines, 10 are described in full.", "In r²SCAN the crystal has no gap, so any laser would be in resonance.", "A separate calculation of its harmonic spectrum, by frozen waves, found no imaginary mode at its own wavevectors."]}, "run_times": {"this_property": ["r²SCAN DFPT Γ-point phonons with their ground state (8 atoms, 882 k-points): 8.1 min on 16 vCPUs (AMD EPYC)."]}}